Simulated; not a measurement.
{"conductor": "TaC (rock salt)", "space_group": "Fm-3m (225)", "shape": "a free-standing (111) film with both faces ending in Ta", "atoms_in_the_bare_cut's_repeat": "Ta2C", "nominal_thickness_nm_at_r²SCAN's_lattice": 0.39, "series": ["The (111) films of TaC (rock salt) with both faces ending in Ta"], "about": "The ballistic conductance counts the channels that are open along the current, with the atoms at rest. It's the most that this perfect periodic structure could pass, with ideal contacts, and isn't a resistivity: a real line conducts far less once it's longer than a mean free path, and roughness can scatter its surface's states most.", "method": "Plane-wave PAW DFT in VASP, in r²SCAN, PBEsol, RPBE and PBEsol+SOC, at 450 eV, with the datasets C and Ta_pv, about 15 Å of vacuum and no dipole correction. The structure is r²SCAN's, and in PBEsol and RPBE it's scaled evenly to that method's own bulk volume, without being relaxed again. PBEsol+SOC adds spin–orbit coupling to PBEsol's converged potential, without further self-consistency. The self-consistent run, which gives the work function, has a Gaussian smearing of 0.06 eV, and k-points that span 60 Å or more. In its fixed potential we took the bands and their slopes at 1081 k-points in r²SCAN, on a mesh that is 5 times as fine near the Fermi level. Our own script then continued each level linearly across its cell of that mesh, found the chemical potential at 300 K, and averaged the number of open channels over the electrons' energies. The bulk's values are calculated likewise, along the same direction. The nominal thickness is that of a layer that holds the conductor's atoms at the bulk's mean volume for an atom. The excess energy is at 0 K, over as much of the bulk crystal as its atoms make, with the rest as Ta metal. That is a lower bound, as the conductor may form a richer compound before it can stand beside that element. 1 fΩ m² is 10⁻¹⁵ Ω m², and one quantum is 77.5 µS.", "structure_found_by": "It's a flat cut through the crystal. It keeps r²SCAN's bulk lattice along its plane, in the shortest repeat. PBEsol relaxed all its atoms, both as cut and from a shaken start with no symmetry. The shaken one ended no lower, to within 4 meV, so r²SCAN then relaxed the other. Longer repeats and other packings weren't searched, so it needn't be the lowest form, and a real film might reconstruct or break up. r²SCAN's relaxation has 0.1 eV of smearing, and k-points that span 40 Å or more. With those it also tried a start with parallel moments and one with mixed signs. No moment of 0.1 μB stayed that lowers the cell by 3 meV, so the final runs start with no spin.", "tests": "Our sums gave free electrons' exact conductance within 1% in one, two and three dimensions, but they can miscount at a node or a small gap, usually upwards, unless the mesh there is very fine. Several metals' bulk conductances are within about 1% of those that a second code, our DFT code, gave by another method, and CoSi's and CuAl2's within 3%. A finer mesh moved most tested bulks' by at most about 1%. In seven films, of Cu, Ru, Mo, NiAl, MoP, CoSi and NbAs, a cutoff of 600 eV, 5 Å more vacuum, denser k-points or a finer mesh for the bands moved r²SCAN's conductance by at most 1.1%, its excess energy by 0.4% and its work function by 0.03 eV (0.7%). ", "lab_check": "The conductance hasn't been checked against measurements. The work functions missed our check, on 24 clean faces of ten elements, in films of 1.5 nm or more, against Derry, Kern and Worth's recommended values (as arXiv:1902.07811 quotes them). On average r²SCAN's were 0.28 eV (5.9%) off, PBEsol's 0.20 eV (4.2%) and RPBE's 0.41 eV (8.7%), mostly too low, where our mark was 5%. Their changes between faces were 38 to 43% off, against a mark of 35%, though about 89% had the right sign.", "results": {"r²SCAN": {"ballistic_conductance_along": {"[10-1]": {"in_quanta_of_2e2_over_h_per_nm_of_width": 3.19, "per_area_of_the_cross_section_per_fOhm_m2": 0.639, "the_bulk's_per_fOhm_m2": 1.07, "over_the_bulk's": 0.595, "quanta_with_the_chemical_potential_shifted_by_eV": {"-0.2": 5.51, "-0.1": 4.14, "+0.1": 2.93, "+0.2": 4.15}, "conductivity_over_the_bulk's_if_all_states_had_one_lifetime": 0.202}, "[1-21]": {"in_quanta_of_2e2_over_h_per_nm_of_width": 3.22, "per_area_of_the_cross_section_per_fOhm_m2": 0.646, "the_bulk's_per_fOhm_m2": 1.11, "over_the_bulk's": 0.583, "quanta_with_the_chemical_potential_shifted_by_eV": {"-0.2": 5.6, "-0.1": 4.2, "+0.1": 2.95, "+0.2": 4.11}, "conductivity_over_the_bulk's_if_all_states_had_one_lifetime": 0.202}}, "density_of_states_at_the_chemical_potential_per_eV_and_atom_of_the_conductor": 0.736, "the_bulk's_density_of_states": 0.3, "work_function_eV": 4.86, "excess_energy_eV_per_atom": 0.808, "excess_energy_per_nominal_surface_J_m2": 2.25}, "PBEsol": {"lengths_scaled_by": 0.9945, "ballistic_conductance_along": {"[10-1]": {"in_quanta_of_2e2_over_h_per_nm_of_width": 5.76, "per_area_of_the_cross_section_per_fOhm_m2": 1.16, "the_bulk's_per_fOhm_m2": 1.08, "over_the_bulk's": 1.07, "quanta_with_the_chemical_potential_shifted_by_eV": {"-0.2": 6.36, "-0.1": 5.75, "+0.1": 5.32, "+0.2": 4.54}, "conductivity_over_the_bulk's_if_all_states_had_one_lifetime": 0.42}, "[1-21]": {"in_quanta_of_2e2_over_h_per_nm_of_width": 5.79, "per_area_of_the_cross_section_per_fOhm_m2": 1.17, "the_bulk's_per_fOhm_m2": 1.12, "over_the_bulk's": 1.05, "quanta_with_the_chemical_potential_shifted_by_eV": {"-0.2": 6.44, "-0.1": 5.83, "+0.1": 5.3, "+0.2": 4.54}, "conductivity_over_the_bulk's_if_all_states_had_one_lifetime": 0.42}}, "density_of_states_at_the_chemical_potential_per_eV_and_atom_of_the_conductor": 0.886, "the_bulk's_density_of_states": 0.309, "work_function_eV": 4.85, "excess_energy_eV_per_atom": 0.843, "excess_energy_per_nominal_surface_J_m2": 2.37}, "RPBE": {"lengths_scaled_by": 1.0068, "ballistic_conductance_along": {"[10-1]": {"in_quanta_of_2e2_over_h_per_nm_of_width": 4.77, "per_area_of_the_cross_section_per_fOhm_m2": 0.949, "the_bulk's_per_fOhm_m2": 1.06, "over_the_bulk's": 0.897, "quanta_with_the_chemical_potential_shifted_by_eV": {"-0.2": 6.32, "-0.1": 5.07, "+0.1": 4.09, "+0.2": 4.44}, "conductivity_over_the_bulk's_if_all_states_had_one_lifetime": 0.322}, "[1-21]": {"in_quanta_of_2e2_over_h_per_nm_of_width": 4.82, "per_area_of_the_cross_section_per_fOhm_m2": 0.959, "the_bulk's_per_fOhm_m2": 1.09, "over_the_bulk's": 0.879, "quanta_with_the_chemical_potential_shifted_by_eV": {"-0.2": 6.44, "-0.1": 5.14, "+0.1": 4.08, "+0.2": 4.42}, "conductivity_over_the_bulk's_if_all_states_had_one_lifetime": 0.322}}, "density_of_states_at_the_chemical_potential_per_eV_and_atom_of_the_conductor": 0.917, "the_bulk's_density_of_states": 0.321, "work_function_eV": 4.64, "excess_energy_eV_per_atom": 0.719, "excess_energy_per_nominal_surface_J_m2": 1.97}, "PBEsol+SOC": {"lengths_scaled_by": 0.9945, "ballistic_conductance_along": {"[10-1]": {"in_quanta_of_2e2_over_h_per_nm_of_width": 4.68, "per_area_of_the_cross_section_per_fOhm_m2": 0.943, "the_bulk's_per_fOhm_m2": 1.08, "over_the_bulk's": 0.873, "quanta_with_the_chemical_potential_shifted_by_eV": {"-0.2": 5.71, "-0.1": 4.97, "+0.1": 4.55, "+0.2": 4.23}, "conductivity_over_the_bulk's_if_all_states_had_one_lifetime": 0.309}, "[1-21]": {"in_quanta_of_2e2_over_h_per_nm_of_width": 4.74, "per_area_of_the_cross_section_per_fOhm_m2": 0.955, "the_bulk's_per_fOhm_m2": 1.11, "over_the_bulk's": 0.859, "quanta_with_the_chemical_potential_shifted_by_eV": {"-0.2": 5.8, "-0.1": 5.04, "+0.1": 4.58, "+0.2": 4.28}, "conductivity_over_the_bulk's_if_all_states_had_one_lifetime": 0.309}}, "density_of_states_at_the_chemical_potential_per_eV_and_atom_of_the_conductor": 0.803, "the_bulk's_density_of_states": 0.312}}, "agreement_on_the_conductance_per_area": {"[10-1]": {"range_across_methods_as_percent_of_their_mean": 57, "it_is": "above the bulk's in some methods, and below it in others"}, "[1-21]": {"range_across_methods_as_percent_of_their_mean": 56, "it_is": "above the bulk's in some methods, and below it in others"}}, "inside_the_film": {"about": "In r²SCAN. The shares of the conductance along [10-1] weigh each state by its projections on the atoms' spheres, which favour d orbitals.", "layers": 3, "spacings_of_the_top_layers_in_the_bulk_and_here_A": [[1.29, 1.186], [1.29, 1.186]], "percent_of_the_conductance_by_layer_from_the_top": [["Ta", 48.2], ["C", 3.5], ["Ta", 48.2]]}, "structure_in_r²SCAN": {"repeat_A": [[3.1587, 0.0, 0.0], [1.5793, 2.7355, 0.0]], "currents'_directions": {"[10-1]": [1.0, 0.0, 0.0], "[1-21]": [0.0, -1.0, 0.0]}, "atoms_A": [["Ta", 1.579, 0.912, 7.614], ["C", 3.159, 1.824, 8.8], ["Ta", 0.0, 0.0, 9.986]]}, "run_times": ["r²SCAN relaxation of a bulk crystal, in VASP, 4 runs (1 to 2 atoms): 11 to 32 s each on 16 vCPUs (AMD EPYC, Intel Xeon).", "r²SCAN bands of a bulk crystal, in VASP (2 atoms): 261 s on 16 vCPUs (Intel Xeon).", "PBEsol relaxation of a bulk crystal, in VASP, 4 runs (1 to 2 atoms): 5 to 17 s each on 16 vCPUs (AMD EPYC, Intel Xeon).", "PBEsol bands of a bulk crystal, in VASP (2 atoms): 81 s on 16 vCPUs (Intel Xeon).", "RPBE relaxation of a bulk crystal, in VASP, 4 runs (1 to 2 atoms): 8 to 15 s each on 16 vCPUs (AMD EPYC, Intel Xeon).", "RPBE bands of a bulk crystal, in VASP (2 atoms): 110 s on 16 vCPUs (Intel Xeon).", "PBEsol bands with spin–orbit coupling of a bulk crystal, in VASP (2 atoms): 362 s on 16 vCPUs (Intel Xeon).", "PBEsol relaxation of a film, in VASP, 2 runs (3 atoms): 32 to 65 s each on 16 vCPUs (AMD EPYC).", "r²SCAN relaxation of a film, in VASP (3 atoms): 58 s on 16 vCPUs (AMD EPYC).", "r²SCAN single point of a film, in VASP, 2 runs (3 atoms): 116 to 331 s each on 16 vCPUs (AMD EPYC, Intel Xeon).", "r²SCAN bands of a film, in VASP (3 atoms): 691 s on 16 vCPUs (AMD EPYC).", "r²SCAN single point of a bulk crystal, in VASP, 2 runs (1 to 2 atoms): 65 to 75 s each on 16 vCPUs (AMD EPYC, Intel Xeon).", "PBEsol bands of a film, in VASP (3 atoms): 241 s on 16 vCPUs (AMD EPYC).", "PBEsol single point of a bulk crystal, in VASP, 2 runs (1 to 2 atoms): 13 to 21 s each on 16 vCPUs (AMD EPYC, Intel Xeon).", "RPBE bands of a film, in VASP (3 atoms): 185 s on 16 vCPUs (Intel Xeon).", "RPBE single point of a bulk crystal, in VASP, 2 runs (1 to 2 atoms): 8 to 24 s each on 16 vCPUs (AMD EPYC).", "PBEsol bands with spin–orbit coupling of a film, in VASP (3 atoms): 1,274 s on 16 vCPUs (AMD EPYC)."]}